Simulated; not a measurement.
{"fragment": "Ta(CH3)2NCl2", "formula": "TaC2H6NCl2", "face": "ε-TaN(10-11)", "about": "Part of a network of reactions for the thermal atomic layer deposition of TaN on itself. The slab was cut from the crystal at rev-vdW-DF2's lattice (a = 5.210, c = 2.913 Å), and is 9.2 Å thick, with its lowest 58% of atoms held and N outermost. In rev-vdW-DF2 it had the lowest surface energy of 12 endings with the film's own formula, of 4 low-index faces that aren't polar, each in its smallest cell. In rev-vdW-DF2's tests of this slab with Cl, CO and an adatom, a finer k-mesh than the energies' moved an energy of adsorption by up to 0.02 eV (0.7%), a wider cell (where the site was the same) by 0.006 eV (0.3%), and more held layers by 0.03 eV (1.1%), where the percentages are of those energies' mean size. Vibrations are taken on a rigid slab, so by the reduced mass the stretch of a bond to one of its N, other than H's, can be a quarter or more too low. The film is taken to be this form of the crystal, though it may grow in another, or be amorphous.", "method": "Plane-wave PAW DFT. rev-vdW-DF2 made the structures and vibrations, from starts that learned potentials proposed, and r²SCAN+rVV10, optB88-vdW and RPBE are single points on those structures. optB88-vdW is close kin to rev-vdW-DF2, so their agreement shows little, and RPBE has no dispersion, so it binds large fragments too weakly. A star marks what is adsorbed. Each fragment is alone in its cell on a clean face, where a film that grows is crowded and rough. Energies are electronic, with no zero-point energy unless they say so. The slab is Ta48N48, with its lowest 56 atoms held, in a cell of 1.12 nm² by 27.5 Å, with a dipole correction. Its k-mesh is 2×2 shifted for structures and 3×3 shifted for energies, which are extrapolated from a Gaussian smearing of 0.2 eV. Each energy had a search for lower electronic states. rev-vdW-DF2's also tested for a magnet, and the other methods have spin only where it found one. Free molecules and solids were relaxed in rev-vdW-DF2 too, in cells and meshes of their own, and each method has one cutoff for them and the slab. Atoms count as bonded within 1.22 times the sum of their covalent radii plus 0.1 Å, and hollows of different stacking aren't told apart. Wavenumbers are with the slab held still, so by the reduced mass the stretch of a bond to one of its atoms is too low, by up to about half where that atom is much the lighter.", "search": "The learned potential PET-MAD relaxed 112 starts, which were made by docking it at random sites. It then tried 96 changes to the lowest. Another learned potential relaxed 144 more starts. DFT relaxed 4 of the proposed structures.", "known_errors": ["Against 9 binding energies of H, O and small molecules on Ru, Rh and Ir, derived from measurements, the mean absolute error was 0.33 eV (29% of the mean size) in rev-vdW-DF2, 0.49 (43%) in r²SCAN+rVV10, 0.33 (29%) in optB88-vdW and 0.29 (25%) in RPBE. In rev-vdW-DF2, all of them were too strong. RPBE's error is mostly that of NH₃ and two alkanes, which it binds too weakly or not at all. In rev-vdW-DF2, 7 differences between them of over 0.2 eV (0.61 on average) were 25% off, and 100% had the right sign. So rev-vdW-DF2 missed our pass mark (0.2 eV and 25%, with differences under 50% off and 85% right in sign). Trends between faces are barely tested. No measured case had a halogen, a precursor or a large ligand, or was on Mo or a compound.", "In all 26 whole reactions that were checked against tabulated enthalpies (of metal halides, carbonyls and RuO₄), all four methods put the way from the gaseous precursor to the film too far uphill, by a mean 1.6 to 1.9 eV a molecule (47% to 57% of the mean size). Their spread doesn't show this error, and how it's shared among the steps is unknown.", "A random 75 early fragments were searched again, about three times as hard and from another seed. In rev-vdW-DF2 that found a state over 0.1 eV lower (3% of a mean formation energy) in 6 of them, by at most 0.8 eV. The larger ones among them had had about 50 to 65 starts on PET-MAD, where later ones have 112."], "first_starts_that_became_something_else_on_PET-MAD": {"Ta(CH3)2NCl* + Cl*": 38, "Ta(CH3)NCl* + CH3* + Cl*": 22, "Ta(CH3)2N* + 2 Cl*": 10, "Ta(CH3)NCl2* + CH3*": 9, "others": 8}, "formation_energy_eV": {"reaction": "Ta(solid) + 2 CH4(g) + 2 HCl(g) + NH3(g) → Ta(CH3)2NCl2* + 3.5 H2(g)", "rev-vdW-DF2": -4.48, "r²SCAN+rVV10": -4.94, "optB88-vdW": -4.9, "RPBE": -2.48, "range": "2.46 eV, 59% of their mean size (0.46 eV without RPBE)", "signs": "agree"}, "in_rev-vdW-DF2": {"bonded": "Ta to 1 N and 2 Ta; Cl to 1 Ta (×2); N to 2 Ta", "bonds_to_the_slab_Å": {"Ta1–N(s)": [2.11], "Ta1–Ta(s)": [2.95, 3.13], "Cl10–Ta(s)": [2.45], "Cl11–Ta(s)": [2.5], "N12–Ta(s)": [2.02, 2.14]}, "own_bonds_Å": {"Ta1–C2": 2.21, "Ta1–C6": 2.21, "Ta1–Cl10": 2.61, "Ta1–Cl11": 2.68, "Ta1–N12": 1.9}, "bader_charge_e": -1.39, "bader_charges_e": {"Ta1": 2.22, "C2": -0.44, "C6": -0.38, "Cl10": -0.62, "Cl11": -0.6, "N12": -1.46}, "work_function_eV": {"clean": 4.28, "with_it": 4.87}, "d_band_centre_of_the_bonded_atoms_when_clean_eV": 0.9, "largest_move_of_a_slab_atom_Å": 0.16, "wavenumbers_cm-1": "58 74 91 113 128 138 148 157 179 184 212 224 249 280 283 377 446 460 475 549 600 642 673 825 1109 1159 1327 1368 1381 1397 2750 2905 2940 2979 3004 3006", "poses_and_their_eV_above_it_on_the_structures_mesh": [["Ta to 1 N and 2 Ta; Cl to 1 Ta (×2); N to 2 Ta", 0.0], ["Ta to 1 N and 2 Ta; C to 1 Ta; H to 1 Ta; Cl to 1 Ta; N to 2 Ta", 0.03]], "structure_Å": "Ta1 0.00 0.00 1.63; C2 -0.28 0.25 3.81; H3 -0.12 1.32 4.04; H4 0.45 -0.32 4.41; H5 -1.29 -0.01 4.16; C6 2.10 0.19 2.28; H7 2.29 1.05 2.94; H8 2.40 -0.73 2.82; H9 2.76 0.28 1.38; Cl10 -1.20 -2.30 1.92; Cl11 -2.59 0.66 1.72; N12 -0.06 1.57 0.56; Ta(s) 0.42 0.52 -1.24; Ta(s) -0.85 -2.13 -0.50; N(s) 0.89 -1.13 0.09; Ta(s) -3.06 0.46 -0.73; Ta(s) -0.83 3.12 -0.47"}, "doubts": ["Some of these results are doubtful; see the notes after them."], "notes_on_the_results": {"doubts": ["In DFT 1 of its 4 starts didn't stay whole, and the lowest of those became Ta(CH3)2NCl* + Cl*, so this minimum may be a high and short-lived one, whose energy is no guide to how strongly the face binds it."]}, "run_times": ["a search for a fragment's poses with the learned potential PET-MAD (108 atoms): 900 s on 16 vCPUs (AMD EPYC).", "relaxations with a learned potential, and not DFT (108 atoms): 48 s on one shared H100.", "rev-vdW-DF2 relaxation of a slab, 5 runs (96 to 108 atoms): 72 to 876 s each on 16 vCPUs (AMD EPYC, Intel Xeon).", "rev-vdW-DF2 single point on a slab, with a search for lower electronic states, 4 runs (96 to 108 atoms): 88 to 1,376 s each on 16 vCPUs (AMD EPYC, Intel Xeon).", "r²SCAN+rVV10 single point on a slab, with a search for lower electronic states, 2 runs (96 to 108 atoms): 280 to 757 s each on 16 vCPUs (AMD EPYC).", "optB88-vdW single point on a slab, with a search for lower electronic states, 2 runs (96 to 108 atoms): 127 to 168 s each on 16 vCPUs (AMD EPYC, Intel Xeon).", "RPBE single point on a slab, with a search for lower electronic states, 2 runs (96 to 108 atoms): 94 to 103 s each on 16 vCPUs (AMD EPYC, Intel Xeon).", "rev-vdW-DF2 force constants of an adsorbate by finite differences in the DFT code, 2 runs (108 atoms): 1,051 to 3,562 s each on 16 vCPUs (AMD EPYC, Intel Xeon)."]}